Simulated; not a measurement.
{"formula": "BaIrAuSb2", "space_group": "P4/nmm", "property": "Mössbauer parameters", "of": {"nucleus": "193Ir"}, "method": {"name": "r²SCAN+rVV10", "program": "dft", "known_error": "These runs use's own PAW data, which differ from the ground state's."}, "notes": ["Spin–orbit coupling is left out, which can move the gradients at and beside Ir, Au and Sb. In our tests it moved some heavy elements' by next to nothing, and Bi's in Bi₂Se₃ by over half."], "values": {"sites": {"Ir": {"isomer_shift_mm_per_s": -0.04, "quadrupole_splitting_mm_per_s": -1.47, "Vzz_1e21_V_per_m2": -9.52, "asymmetry": 0, "Vzz_axis": "along c (towards a neighbouring Sb)"}}}, "structure": {"origin_choice": 2, "cell": {"a": 4.786, "c": 10.625}, "sites": [["Ba", "2c", 0.25, 0.25, 0.2475], ["Ir", "2c", 0.25, 0.25, 0.6087], ["Au", "2a", 0.75, 0.25, 0], ["Sb", "2b", 0.75, 0.25, 0.5], ["Sb", "2c", 0.25, 0.25, 0.8545]], "relaxed_in": "r²SCAN+rVV10", "starting_structure": "a calculated one from the Open Quantum Materials Database"}, "ground_state": {"method": "r²SCAN+rVV10", "program": "dft", "energy_above_hull_meV_per_atom": 63, "magnetic_order": "none"}, "notes_on_the_results": {"notes": ["The parameters are for atoms at rest. Velocities are for the γ ray of 73 keV. The splitting has the sign of eQVzz, for the ground level's tabulated quadrupole moment Q of +751 mb (Stone, IAEA, INDC(NDS)-0833, 2021).", "By Löwdin's projections in the DFT code, Ir's d orbitals hold 8.22 electrons, and dxy + dx²−y² − (dxz + dyz)/2 − dz² is −0.12, with z along the axis of Vzz. These counts move charge from anions to cations, so they compare only between sites with like neighbours, and to about 0.03 electron. A positive imbalance makes Vzz more positive, but uneven p orbitals, which aren't counted, often outweigh it.", "The isomer shift is against Ir metal, from the density at the nucleus by a straight line that is fitted to the measured shifts of 7 sites. So few sites make the known error itself unsure, and five of them are complex ions, which we calculated in salts of our own choice.", "The remaining notes are on the crystal's structure and ground state.", "The crystal's relaxation began in space group P2_1/m with 10 atoms in the primitive cell, and ended within 0.03 Å of the higher symmetry of space group P4/nmm."]}, "run_times": {"this_property": ["r²SCAN+rVV10 single point with electric field gradients (10 atoms, 1,584 k-points): 62 s on 16 vCPUs (Intel Xeon).", "r²SCAN+rVV10 single point with electric field gradients on a coarser k-mesh as a check (10 atoms, 770 k-points): 3.5 min on 4 vCPUs (Intel Xeon).", "r²SCAN+rVV10 single point (10 atoms, 384 k-points): 24 s on 16 vCPUs (AMD EPYC).", "Together these used 37 vCPU-minutes."]}}